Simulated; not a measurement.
{"formula": "PrFe4Sb12", "space_group": "Im-3", "property": "surface energy and work function", "of": {"face": "(1 0 0)", "terminations": ["4 Sb, with 4 Fe at 0.80 Å beneath it as cut", "PrSb4, with 4 Sb at 1.49 Å beneath it as cut"]}, "method": {"name": "r²SCAN on a slab", "program": "our DFT code", "known_error": "In our r²SCAN tests on four faces of Fe and Ni, work functions were 0.25 to 1.0 eV too low, and Fe's mean surface energy matched measurement; other magnets' are untested."}, "notes": ["The slab was started in the crystal's magnetic order, and no other was tried at the face.", "The surface stress is rough: in our test on one face of a metal, it went from 0.8 to 1.9 N/m with the mesh and the thickness.", "The moments are sizes, for each element's outermost atoms, however deep those lie. Each is within a sphere whose radius is about 0.4 of its atom's shortest bond, so a change in that bond at the face changes the value by that alone.", "The slab's two sides differ, so its energy and stress are their means, and any pair of numbers is in the order of the terminations.", "The slab is bare and stoichiometric. A learned potential (PET-OMat) chose its cut and starting positions, from which r²SCAN relaxed it, with its middle held. A reconstruction may have been missed, and no other thickness was tried.", "The values leave out spin–orbit coupling.", "The remaining notes are on the crystal's structure and ground state.", "Pr is calculated as trivalent, with its 4f electrons held in the core, so their moment and levels are left out. Its PAW file is pslibrary's, regenerated with an added f projector that was set by agreement with VASP.", "r²SCAN puts the magnetic metals Cr, Fe and Co too low in energy beside many of their compounds, so one that has been made can seem unstable, most of all where that element is among its competing phases.", "The ground state's values with spin–orbit coupling are our DFT code's without it, plus the changes that VASP finds in r²SCAN, since our DFT code can't add it with our PAW files that hold 4f electrons in the core.", "r²SCAN can give a metal moments that are too large, or that the real one lacks, and can choose the wrong order."], "caution": "Some of these results are doubtful; see the notes after them.", "values": {"mean_surface_energy_J_per_m2": 0.73, "work_function_eV": [4.68, 4.28], "mean_tensile_surface_stress_averaged_over_directions_N_per_m": 0.1, "outer_atoms_move_out_from_slab_middle_A": [{"Sb": 0.0}, {"Pr": -0.28, "Sb": 0.11}], "moment_within_spheres_of_topmost_atoms_μB": [{"Fe": 2.4}, {"Fe": 1.92}], "their_moment_within_spheres_in_the_crystal_μB": [{"Fe": 1.23}, {"Fe": 1.23}]}, "structure": {"cell": {"a": 9.18}, "sites": [["Pr", "2a", 0, 0, 0], ["Fe", "8c", 0.25, 0.25, 0.25], ["Sb", "24g", 0, 0.1608, 0.3358]], "relaxed_in": "r²SCAN", "starting_structure": "a calculated one from the Materials Project", "slab": {"atoms": 68, "thickness_A": 18.4, "surface_cell": {"a": 9.18, "b": 9.18, "gamma": 90.0}}}, "ground_state": {"method": "r²SCAN", "program": "our DFT code", "energy_above_hull_meV_per_atom": 60, "magnetic_order_without_4f_moments": "antiferromagnetic"}, "notes_on_the_results": {"notes": ["Those differ slightly, which adds to the error of any difference between the runs, and can by itself fail a check.", "The cut breaks 4.7 Fe–Sb (2.56 Å), 4.7 Pr–Sb (3.42 Å) and 4.7 Sb–Sb (2.95 to 3.01 Å) bonds per nm², for the two new faces together."]}, "run_times": {"this_property": ["The learned potential PET-OMat, first guess at the structure, which DFT may not use (34 atoms): 9 s on 4 vCPUs (AMD EPYC).", "The learned potential PET-OMat, screening and relaxations of candidate slabs, 3 runs (at most 96 atoms): from 89 s (1 face) to 2.2 min (3 faces) on 16 vCPUs (Intel Xeon), summing to 5.3 min.", "Our DFT code, r²SCAN relaxation in a fixed cell, 6 runs (68 atoms, spin-polarised, cell with vacuum): from 5.5 min (9 k-points, 7 steps) to 42 min (9 k-points, 30 steps) on 16 vCPUs, summing to 1.9 h.", "Our DFT code, r²SCAN single point, 8 runs (spin-polarised): from 5.3 min (68 atoms, 25 k-points, cell with vacuum) to 16 min (68 atoms, 30 k-points, cell with vacuum) on 16 vCPUs (AMD EPYC), summing to 75 min.", "Our DFT code, r²SCAN single point (68 atoms, 25 k-points, spin-polarised, cell with vacuum): 13 min on 32 vCPUs (AMD EPYC).", "Together these used 58 vCPU-hours.", "These runs were for 6 cuts of its faces together."]}}